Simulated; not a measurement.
{"formula": "Mn4N", "space_group": "Pm-3m", "property": "relaxed structure and formation energy", "method": {"name": "r²SCAN", "program": "dft", "known_error": "On magnetic metals in our tests, it missed measured formation enthalpies by 0.08 eV per atom and volumes by 2% on average."}, "notes": ["The hull is built from a list of measured and predicted phases of these elements, in the same method. Most of those were relaxed by a learned potential and then loosely by DFT, which in a few left the potential's cell as it was.", "In our tests the cohesive energies of 22 transition metals missed by 0.4 eV per atom on average, and a compound carries its elements' errors in proportion.", "The states at the Fermi level are averaged over about 0.1 eV.", "A label such as Mn1 counts that element's sites, in the structure's order.", "The formation energy is relative to antiferromagnetic δ-Mn (lower in r²SCAN than its usual form) and N₂ molecules.", "The relaxed crystal is itself among the listed phases, one from the Materials Project.", "r²SCAN can give a metal moments that are too large, or that the real one lacks, and can choose the wrong order.", "r²SCAN's large moments on Mn made several metals' volumes over 5% too large in our tests."], "caution": "Some of these results are doubtful; see the notes after them.", "values": {"formation_energy_eV_per_atom": -0.31, "energy_above_hull_meV_per_atom": 0, "cohesive_energy_eV_per_atom": 3.85, "band_gap_eV": 0.0, "states_at_fermi_level_per_eV_per_atom": 0.44, "unenhanced_sommerfeld_coefficient_mJ_per_K2_per_mol_of_atoms": 1.04, "density_g_per_cm3": 6.19, "volume_Å3_per_atom": 12.54, "magnetic_order": "ferrimagnetic", "kind_of_order_is_decided_in_this_method": true, "net_moment_μB_per_formula_unit": 5.8, "dimensions_of_bonding": 3, "is_polar": false, "nearest_neighbours_Å": {"Mn–N": 1.99, "Mn–Mn": 2.81}, "neighbours": {"Mn1": "12 Mn at 2.81 Å [cuboctahedron]", "Mn2": "2 N at 1.99 Å (180° apart) and 12 Mn at 2.81 Å", "N": "6 Mn at 1.99 Å [NMn₆ octahedron]"}, "lowest_mixture_of_other_formulas": [{"formula": "Mn3N2", "space_group": "I4/mmm", "share_of_atoms": 0.5, "formation_energy_eV_per_atom": -0.585, "structure_is_from": "the Materials Project"}, {"formula": "Mn", "share_of_atoms": 0.5}], "energy_above_that_mixture_meV_per_atom": -18}, "measured": ["The measured magnetic order is ferrimagnetic, at 300 K, by neutron diffraction (quoted by Isogami et al., arXiv:1909.04308, 2019).", "The measured net moment is 1.1 μB per formula unit, on a bulk sample (quoted by Prendeville et al., IEEE International Magnetic Conference, 2023).", "The measured Curie temperature is 750 K (quoted by Nomoto et al., arXiv:2404.02437, 2024).", "A real order can be non-collinear, or repeat over a longer distance than any of the few arrangements that are calculated.", "A measured moment includes the orbital part, which a calculation without spin–orbit coupling leaves out.", "Measured: density 6.76 g/cm³ (X-ray).", "Measured: density 6.789 g/cm³ (X-ray density).", "Measured: formation enthalpy -30.5 kcal/mol (ε, 298 K).", "Measured: formation enthalpy -30.3 kcal/mol (298 K).", "Measured: saturation moment per atom 0.2 μB (0 K).", "Measured: volume 11.57 Å³/atom (diffraction)."], "structure": {"cell": {"a": 3.973}, "sites": [["Mn", "1a", 0, 0, 0], ["Mn", "3c", 0, 0.5, 0.5], ["N", "1b", 0.5, 0.5, 0.5]], "relaxed_in": "r²SCAN", "before_relaxation": {"source": "a calculated one from the Materials Project", "space_group": "Pm-3m", "cell": {"a": 3.985}, "sites": [["Mn", "1a", 0, 0, 0], ["Mn", "3c", 0, 0.5, 0.5], ["N", "1b", 0.5, 0.5, 0.5]]}}, "notes_on_the_results": {"notes": ["DFT reaches this structure both by itself and after a learned potential has taken the relaxation's first steps. No distortion of lower symmetry was looked for, except any that an order of spins or orbitals brings, so the crystal may be unstable against one.", "Learned potentials relaxed some other structures of this formula and put them higher, and DFT didn't calculate them, so one may still be lower."]}, "run_times": {"relaxation_and_ground_state": ["r²SCAN single point, 14 runs (spin-polarised): from 10 s (5 atoms, 256 k-points) to 67 s (10 atoms, 432 k-points, light settings) on 4 vCPUs, summing to 7.6 min.", "r²SCAN single point (10 atoms, 1,024 k-points, spin-polarised): 73 s on 16 vCPUs (Intel Xeon).", "r²SCAN relaxation, 4 runs (5 atoms, spin-polarised): from 19 s (256 k-points, 3 steps) to 64 s (686 k-points, 10 steps) on 4 vCPUs, summing to 2.7 min.", "r²SCAN relaxation, 2 runs (10 atoms, 294 k-points, spin-polarised, 8 steps): 46 to 82 s each on 16 vCPUs (AMD EPYC).", "r²SCAN single point with band energies (5 atoms, 2,048 k-points, bands at 140 k-points, spin-polarised): 31 s on 4 vCPUs (AMD EPYC).", "Together these used 97 vCPU-minutes."]}}